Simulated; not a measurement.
{"formula": "Ti2Ir3Ga2", "space_group": "R-3m", "property": "optical response and colour of a metal", "method": {"name": "r²SCAN", "program": "dft", "known_error": "In our tests on 21 metals, its reflectance near 633 nm missed the measured one by 4 percentage points in the median, but by 19 to 28 in copper, TiN and AuAl₂, and in an earlier test by 38 in VN."}, "notes": ["The spectrum is that of independent particles, without local fields or spin–orbit coupling. The free electrons' damping isn't calculated, but taken as 0.1 eV. The transitions between bands are smeared by 0.1 eV, and their lifetimes, which would smooth peaks and dips, are left out.", "A reflectance is a flat surface's at normal incidence, and the colour is that of its mirror reflection in daylight. They and ε are means over polarisations. The film is free-standing and has that mean ε, and the sunlight is AM1.5G. The sphere is far smaller than the wavelength, and a value for a range is a mean over photon energy. The dip is the lowest clear local minimum from 390 to 750 nm, and its place is only rough.", "The lowest plasmon is taken as the first energy at which ε₁ rises through zero with an ε₂ under 2, or under 5 if that zero is sharp. The strongest peak of energy loss can lie far higher. Over 8 eV ε₁ often grazes zero, so the plasmon can be many eV wide, and another zero could have counted. Its energy hasn't been tested against measurement."], "values": {"unscreened_plasma_energy_of_free_electrons_eV": 3.62, "least_unscreened_plasma_energy_over_polarisations_eV": 3.31, "polarisation_of_plasmon_and_onset": "along c", "lowest_plasmon_eV": 14.31, "interband_onset_eV": null, "reflectance_percent": {"450 nm": 48, "550 nm": 46, "633 nm": 47, "650 nm": 47}, "permittivity_at_633_nm": {"ε1": 13, "ε2": 18}, "dip_in_reflectance": {"wavelength_nm": 520, "reflectance_percent": 46}, "interband_ε2": {"0.5 eV": 19, "0.75 eV": 22, "1 eV": 22, "1.25 eV": 17, "1.5 eV": 17, "2 eV": 18, "3 eV": 23, "5 eV": 14}, "colour_CIELAB": {"L*": 74, "a*": 2, "b*": -2, "C*": 3}, "sunlight_absorbed_by_an_opaque_piece_percent": 51, "daylight_through_a_10_nm_film_percent": 24, "width_of_hyperbolic_range_eV": 0.0, "absorption_of_a_small_sphere_in_water_um2_per_um3": {"400 to 700 nm": 8.2, "700 to 1350 nm": 4.2}, "mean_interband_ε2_from_800_to_2500_nm": 19}, "structure": {"cell": {"a": 4.325, "c": 20.324}, "sites": [["Ti", "6c", 0, 0, 0.3848], ["Ir", "3a", 0, 0, 0], ["Ir", "6c", 0, 0, 0.2544], ["Ga", "6c", 0, 0, 0.1295]], "relaxed_in": "r²SCAN", "starting_structure": "a calculated one from the Alexandria database"}, "ground_state": {"method": "r²SCAN", "program": "dft", "energy_above_hull_meV_per_atom": 86, "magnetic_order": "none"}, "notes_on_the_results": {"notes": ["The free electrons' plasma energy is 3.62 eV (3.3 across c and 4.2 along c). The plasmon is given for light polarised along c, where the crystal conducts best. That polarisation's ε₁ first rises through zero at 0.77 eV, but with an ε₂ of 32 that is too damped to count as a plasmon. The lowest zero that is sharp, or has little loss, is the plasmon at 14.31 eV.", "Up to 8 eV, the mean ε₂ of the transitions between bands has local peaks of 22 at 0.9 eV and 25 at 3.3 eV. For light polarised along c, the ε₂ of the transitions between bands is already over 1 at 0.3 eV, the lowest energy that is looked at, so no onset is given. A clear window, in which it stays under 1 just above the plasmon, is looked for only where the plasmon lies under 5 eV.", "At 633 nm, depending on the polarisation, it reflects 49% across c and 43% along c, a contrast of 5 points by the unrounded values.", "The absorption of a small sphere of it in water has no strong, clear peak between 0.5 and 5 eV, but rises to 38 μm² per μm³ by 5 eV. The sphere's plasmon needs ε₁ near −3.5 and a small ε₂.", "From 3.81 eV to 4.01 eV, ε₁ is negative for one polarisation and positive for another, and that is the widest of several such stretches. But to count as hyperbolic it has to be larger in size than ε₂ in both, and no such range is 0.05 eV wide. Within that stretch it comes nearest at 3.92 eV, where ε is −1.4 + 22i across c and 0.67 + 18i along c."]}, "run_times": {"this_property": ["r²SCAN single point with independent-particle optics (7 atoms, 500 k-points, 110 bands, k·p interpolation between the k-points): 78 s on 4 vCPUs (Intel Xeon)."]}}